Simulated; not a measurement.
{"material": "amorphous SiO₂/largely crystalline HfO₂ with an oxide layer of 50% Sr and 50% Zr", "family": "dipole layers between amorphous silica and largely crystalline hafnia", "design": {"dopant": "Zr", "codopant": "Sr", "share": 50}, "added_cations_1e14_per_cm2": {"Sr": 3.63, "Zr": 3.63}, "method": "Learned potentials made this structure. NEP89 quenched the two films, and PET-MAD relaxed them, and then, with every mass set to 25 u, melted the middle of the stack at 5000 K, held it at 3200 K for 4.5 ps, cooled it to 1400 K in 9 ps and then to 100 K, and relaxed it. r²SCAN at 500 eV (PAW, Γ point, dipole correction) then relaxed it for up to 12 steps, towards 0.12 eV/Å. Atoms tagged 0 stayed where the potentials put them, and those tagged 2 moved as one body. The undoped stacks' and crystalline oxides' values were calculated beforehand in the DFT code, with the same PAW files. A threshold shift is the vacuum step of a blank, which is the same stack with a layer of HfO₂, less this stack's.", "check_against_measurements": "This method missed its check: for six elements, differences between mean shifts were 0.32 V off, where 0.25 was allowed and predicting no change gives 0.44. That supports a large change's direction, and not its size. The other quantities are unchecked. Measured with Sr alone, in other stacks: the most negative of five caps of unknown dose (Kirsch et al., Applied Physics Letters, 2008), whose shifts were 0.25 to 0.6 V in size (Sivasubramani et al., VLSI Symposium 2007). No measured shift was compared for Zr.", "limits": "There is no silicon channel, gate metal or fixed charge, and the layer was put at the interface by hand. The potentials have no explicit long-range electrostatics. PET-MAD's energies favour large dipoles more than r²SCAN's do, so it probably exaggerates differences between layers. The slab's free faces can set its gap. The melt's height is fixed by an assumed volume for each oxide, which the added thickness mostly repeats.", "note": "This is one small glass. Its step scatters from glass to glass by 0.6 to 1.2 V, depending on the layer, so only the mean of many is a prediction. A state's shares are as the DFT code divides it among the atoms, and another division would give other shares.", "zero_of_the_shifts": "The blank only adds HfO₂ to HfO₂, which should shift nothing, yet its vacuum step lies 0.26 ± 0.05 V from that of the stack with no layer, for an unknown cause. So the zero of these shifts is unsure by about that much, and those from the blank were mostly more negative than the measured ones.", "threshold_shift_of_all_cells_V": {"mean": -0.602, "standard_error": 0.078, "cells": 128, "mean_from_the_stack_with_no_layer": -0.338}, "r2SCAN": {"vacuum_step_hafnia_less_silica_eV": -0.018, "slab_gap_eV": 3.893, "highest_filled_state_shares": {"Si": 0.0, "O": 0.96, "Hf": 0.04, "Zr": 0.0, "Sr": 0.0}, "lowest_empty_state_shares": {"Si": 0.02, "O": 0.39, "Hf": 0.27, "Zr": 0.28, "Sr": 0.04}, "threshold_shift_V": -1.23, "largest_force_left_eV_per_angstrom": 0.05, "dopants": {"Sr": {"effective_coordination_number": 5.2, "oxygen_bond_angstrom": 2.539, "share_of_its_oxygens_on_Si": 0.52, "share_of_its_oxygens_on_Hf": 0.48}, "Zr": {"effective_coordination_number": 5.42, "oxygen_bond_angstrom": 2.114, "share_of_its_oxygens_on_Si": 0.18, "share_of_its_oxygens_on_Hf": 0.82}}, "Si_O_Si_bridges": 44, "oxygens_on_one_Si": 8, "O_O_bonds": 0}, "structure_from_the_learned_potentials": {"cell_angstrom": [10.5, 10.5, 29.0], "elements": "Si O O O O O O Si O Si O O Si O Si Si O O O O O O O Si O Si Si Si O Si O O Si O Si O O O Si Si O O O O O O Si Si O O O O O O Si Si O O O O O Si Si O O O O Si O Si O Si Hf O O Hf O O Hf Hf Hf O O Hf O O Hf O O O O O O Hf Hf O O Hf O O O O O O O O Hf O O Hf O O Hf Hf O O Hf O O O O O O Hf O Hf O O O Hf O O O Hf Hf Hf Hf O O O O O Hf Hf Zr Sr O O O Sr Zr Sr Zr O O Zr O O O Sr O O O O", "tags": "11101010101011101001100101010110001111101001011000011100110100110100000121111222111222112121221211121112111222122122121122212111121221212121222211111111111111111111", "positions_angstrom": [[8.854, 2.546, 12.608], [1.872, 0.113, 10.825], [9.028, 4.167, 12.902], [4.388, 4.452, 6.055], [3.109, 8.519, 11.582], [7.135, 4.186, 5.988], [4.462, 8.859, 18.632], [8.097, 5.47, 6.364], [5.192, 3.575, 11.244], [2.338, 1.19, 5.8], [6.372, 1.539, 9.777], [5.652, 2.505, 7.433], [5.792, 7.427, 9.578], [7.118, 6.519, 9.826], [7.094, 9.984, 14.569], [0.326, 8.301, 8.425], [8.314, 8.432, 11.796], [5.387, 7.601, 8.033], [7.51, 8.94, 6.966], [6.777, 9.992, 12.936], [3.616, 6.528, 13.115], [2.685, 3.723, 7.768], [7.8, 0.941, 7.557], [0.788, 2.93, 11.016], [9.202, 10.196, 5.411], [6.506, 2.856, 10.776], [0.176, 9.542, 5.742], [10.242, 5.206, 12.617], [9.549, 5.746, 5.663], [3.055, 1.213, 11.059], [9.683, 6.314, 11.567], [5.148, 8.707, 5.771], [6.307, 1.23, 8.204], [0.181, 9.492, 7.357], [1.791, 9.032, 10.832], [6.156, 0.717, 14.978], [9.629, 8.162, 9.522], [4.545, 6.744, 10.407], [7.357, 5.093, 9.074], [5.132, 10.328, 6.027], [7.337, 2.335, 12.083], [1.743, 5.409, 5.828], [5.978, 4.854, 8.269], [0.827, 4.436, 11.633], [0.517, 6.892, 7.634], [3.397, 1.753, 9.551], [4.177, 7.356, 11.855], [0.481, 6.482, 6.06], [0.49, 7.967, 5.275], [2.345, 2.781, 5.342], [3.814, 0.568, 5.482], [6.155, 8.861, 10.331], [1.666, 8.482, 9.332], [9.975, 2.142, 11.5], [2.765, 4.144, 6.197], [6.256, 7.944, 6.702], [7.624, 3.862, 10.055], [5.66, 7.768, 12.523], [8.501, 5.274, 7.939], [4.133, 0.79, 12.143], [6.557, 0.323, 5.365], [7.849, 10.387, 6.296], [6.768, 8.83, 11.845], [0.5, 8.539, 11.742], [1.267, 0.123, 5.17], [0.969, 2.738, 9.426], [5.297, 0.058, 7.653], [2.272, 2.344, 8.513], [1.971, 1.234, 7.383], [5.749, 4.013, 6.879], [7.004, 6.656, 6.084], [9.626, 7.837, 11.113], [10.09, 2.25, 23.395], [5.005, 0.666, 19.492], [7.388, 9.434, 18.107], [8.431, 6.264, 19.388], [7.367, 0.434, 20.25], [3.692, 3.999, 23.821], [2.25, 7.498, 22.3], [4.841, 5.747, 23.387], [4.92, 7.501, 14.676], [5.775, 5.721, 15.077], [4.364, 6.034, 18.726], [10.088, 5.749, 23.403], [6.09, 5.748, 21.803], [6.132, 0.497, 23.769], [8.468, 3.594, 17.848], [9.968, 2.177, 18.24], [8.941, 7.5, 23.83], [2.172, 0.457, 20.072], [8.944, 0.506, 23.829], [9.732, 5.133, 18.262], [8.942, 3.998, 23.825], [4.839, 9.245, 23.393], [6.119, 9.282, 19.672], [0.84, 9.243, 21.818], [10.136, 7.232, 16.078], [6.152, 2.318, 19.727], [9.237, 3.869, 16.029], [0.883, 4.001, 23.768], [2.379, 2.24, 18.118], [1.416, 3.696, 15.739], [7.668, 4.092, 19.846], [3.368, 9.246, 22.006], [7.164, 7.594, 20.218], [6.554, 8.547, 15.244], [3.426, 0.2, 18.342], [8.62, 2.25, 22.006], [0.884, 0.499, 23.768], [7.506, 7.5, 22.296], [6.685, 4.002, 17.056], [3.692, 7.497, 23.82], [10.091, 9.249, 23.405], [3.144, 4.357, 18.736], [8.619, 9.252, 22.019], [3.364, 5.748, 22.004], [3.055, 2.616, 16.043], [0.847, 2.248, 21.812], [4.042, 4.156, 16.909], [10.152, 0.36, 20.033], [0.838, 5.752, 21.816], [3.371, 2.246, 22.011], [6.133, 4.004, 23.768], [0.953, 2.051, 19.679], [3.693, 0.496, 23.824], [2.976, 7.427, 18.189], [1.832, 5.774, 17.702], [1.949, 9.246, 17.956], [0.435, 5.782, 13.944], [7.506, 0.5, 22.301], [3.866, 7.2, 16.306], [8.618, 5.751, 22.015], [6.132, 7.494, 23.764], [5.586, 5.585, 17.053], [7.503, 4.001, 22.296], [8.711, 0.452, 18.664], [4.839, 2.248, 23.4], [3.982, 0.802, 16.574], [6.093, 2.254, 21.817], [4.674, 3.489, 19.589], [0.882, 7.5, 23.778], [6.093, 9.244, 21.811], [2.254, 3.997, 22.295], [2.256, 0.496, 22.297], [8.637, 8.426, 16.696], [1.449, 7.988, 14.318], [2.153, 2.403, 11.737], [9.698, 7.784, 19.187], [8.618, 9.808, 15.108], [6.785, 3.164, 14.744], [0.23, 5.229, 16.34], [3.529, 4.124, 12.746], [0.677, 9.06, 19.643], [2.224, 1.131, 14.736], [9.854, 9.894, 17.391], [4.11, 0.571, 14.22], [8.896, 1.797, 13.985], [4.344, 2.729, 14.496], [3.719, 9.105, 14.272], [10.431, 1.46, 15.641], [2.107, 7.664, 20.075], [1.814, 3.834, 20.15], [7.377, 1.854, 18.124], [7.417, 6.625, 17.676]]}, "structure_after_r2SCAN": {"cell_angstrom": [10.5, 10.5, 29.0], "elements": "Si O O O O O O Si O Si O O Si O Si Si O O O O O O O Si O Si Si Si O Si O O Si O Si O O O Si Si O O O O O O Si Si O O O O O O Si Si O O O O O Si Si O O O O Si O Si O Si Hf O O Hf O O Hf Hf Hf O O Hf O O Hf O O O O O O Hf Hf O O Hf O O O O O O O O Hf O O Hf O O Hf Hf O O Hf O O O O O O Hf O Hf O O O Hf O O O Hf Hf Hf Hf O O O O O Hf Hf Zr Sr O O O Sr Zr Sr Zr O O Zr O O O Sr O O O O", "tags": "11101010101011101001100101010110001111101001011000011100110100110100000121111222111222112121221211121112111222122122121122212111121221212121222211111111111111111111", "positions_angstrom": [[8.854, 2.7, 12.611], [1.943, 0.09, 10.73], [9.121, 4.32, 12.807], [4.388, 4.452, 6.055], [2.834, 8.39, 11.779], [7.135, 4.186, 5.988], [4.498, 8.964, 18.643], [8.097, 5.47, 6.364], [5.143, 3.569, 11.13], [2.338, 1.19, 5.8], [6.408, 1.542, 9.775], [5.652, 2.505, 7.433], [5.849, 7.534, 9.575], [7.102, 6.531, 9.81], [7.3, 10.111, 14.421], [0.326, 8.301, 8.425], [8.214, 8.072, 11.799], [5.387, 7.601, 8.033], [7.51, 8.94, 6.966], [7.271, 10.153, 12.756], [3.926, 6.53, 13.136], [2.685, 3.723, 7.768], [7.8, 0.941, 7.557], [0.848, 2.891, 11.061], [9.202, 10.196, 5.411], [6.502, 2.886, 10.749], [0.176, 9.542, 5.742], [10.388, 5.297, 12.527], [9.549, 5.746, 5.663], [3.13, 1.172, 11.03], [9.981, 6.313, 11.319], [5.148, 8.707, 5.771], [6.307, 1.23, 8.204], [0.181, 9.492, 7.357], [1.69, 9.042, 10.861], [6.169, 0.684, 14.789], [9.567, 8.223, 9.459], [4.569, 7.005, 10.442], [7.349, 5.112, 9.068], [5.132, 10.328, 6.027], [7.334, 2.485, 12.09], [1.743, 5.409, 5.828], [5.978, 4.854, 8.269], [0.986, 4.392, 11.683], [0.517, 6.892, 7.634], [3.428, 1.76, 9.523], [4.186, 7.527, 11.917], [0.481, 6.482, 6.06], [0.49, 7.967, 5.275], [2.345, 2.781, 5.342], [3.814, 0.568, 5.482], [6.34, 8.976, 10.226], [1.63, 8.419, 9.381], [9.994, 2.186, 11.554], [2.765, 4.144, 6.197], [6.256, 7.944, 6.702], [7.628, 3.88, 10.032], [5.574, 8.234, 12.502], [8.501, 5.274, 7.939], [4.177, 0.652, 12.102], [6.557, 0.323, 5.365], [7.849, 10.387, 6.296], [6.873, 8.963, 11.775], [0.306, 8.75, 11.702], [1.267, 0.123, 5.17], [0.993, 2.721, 9.458], [5.297, 0.058, 7.653], [2.272, 2.344, 8.513], [1.971, 1.234, 7.383], [5.749, 4.013, 6.879], [7.004, 6.656, 6.084], [9.59, 7.828, 11.038], [10.123, 2.347, 23.304], [5.078, 0.765, 19.369], [7.404, 9.535, 18.009], [8.501, 6.31, 19.412], [7.426, 0.534, 20.156], [3.725, 4.096, 23.731], [2.283, 7.595, 22.209], [4.874, 5.844, 23.297], [5.094, 7.545, 14.667], [5.939, 5.784, 15.067], [4.392, 6.07, 18.739], [10.121, 5.846, 23.313], [6.123, 5.845, 21.712], [6.165, 0.594, 23.678], [8.529, 3.693, 17.779], [10.011, 2.244, 18.146], [8.974, 7.598, 23.739], [2.224, 0.549, 19.966], [8.977, 0.603, 23.739], [9.785, 5.245, 18.185], [8.974, 4.095, 23.734], [4.872, 9.342, 23.303], [6.176, 9.381, 19.606], [0.873, 9.34, 21.727], [10.113, 7.324, 15.981], [6.212, 2.412, 19.625], [9.273, 3.999, 15.968], [0.916, 4.098, 23.677], [2.382, 2.299, 17.997], [1.436, 3.792, 15.612], [7.735, 4.165, 19.795], [3.401, 9.343, 21.915], [7.206, 7.679, 20.118], [6.822, 8.599, 15.002], [3.481, 0.29, 18.262], [8.652, 2.348, 21.915], [0.917, 0.596, 23.677], [7.538, 7.597, 22.206], [6.714, 4.084, 17.09], [3.725, 7.594, 23.73], [10.124, 9.346, 23.314], [3.186, 4.43, 18.635], [8.651, 9.349, 21.928], [3.397, 5.845, 21.914], [3.065, 2.714, 15.964], [0.88, 2.346, 21.722], [4.078, 4.239, 16.792], [10.196, 0.457, 19.964], [0.871, 5.849, 21.726], [3.404, 2.344, 21.921], [6.166, 4.101, 23.678], [0.995, 2.133, 19.594], [3.726, 0.593, 23.734], [3.072, 7.524, 18.173], [1.911, 5.923, 17.531], [2.041, 9.313, 17.834], [0.539, 5.98, 13.817], [7.539, 0.598, 22.211], [4.294, 7.317, 16.436], [8.65, 5.848, 21.924], [6.165, 7.591, 23.673], [5.67, 5.718, 17.069], [7.536, 4.098, 22.206], [8.759, 0.527, 18.592], [4.872, 2.345, 23.31], [4.046, 0.902, 16.48], [6.126, 2.351, 21.727], [4.69, 3.515, 19.458], [0.915, 7.597, 23.687], [6.126, 9.341, 21.72], [2.287, 4.094, 22.205], [2.288, 0.594, 22.206], [8.6, 8.478, 16.633], [1.291, 8.325, 14.32], [2.21, 2.32, 11.753], [9.795, 7.778, 19.343], [8.756, 10.041, 15.152], [6.71, 3.213, 14.795], [0.269, 5.36, 16.268], [3.523, 4.196, 12.667], [0.708, 9.155, 19.529], [2.186, 1.084, 14.722], [9.929, 9.802, 17.491], [4.077, 0.543, 14.246], [8.836, 1.99, 14.011], [4.298, 2.73, 14.378], [3.709, 9.069, 14.383], [10.448, 1.592, 15.598], [2.167, 7.77, 19.988], [1.847, 3.923, 20.036], [7.443, 1.929, 18.013], [7.492, 6.741, 17.62]]}, "run_times": ["melt and quench of 2 cells with the learned potential PET-MAD, 64 runs (164 atoms): 3,184 to 4,962 s each on 4 vCPUs (AMD EPYC, Intel Xeon).", "r²SCAN relaxation, 128 runs (164 atoms): 120 to 1,260 s each on 16 vCPUs (AMD EPYC, Intel Xeon).", "HSE06 single point, 4 runs (164 atoms): 461 to 1,024 s each on 16 vCPUs (AMD EPYC, Intel Xeon)."]}